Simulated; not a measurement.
{"formula": "Sr2LuBiO6", "space_group": "P2_1/c", "property": "orbital make-up of the electronic states", "method": {"name": "r²SCAN, with Löwdin's projections of the states", "program": "our DFT code", "known_error": "In our tests on 61 crystals, our DFT code and VASP agreed within 0.05 eV on a centre and 1 point on a share nine times in ten, but another choice of orbitals often changes a share by 10 to 60% of itself, and typically moves a centre by 0.1 eV, or by 0.3 for an early metal's d and 0.7 for a metal's p."}, "notes": ["Our DFT code projects the states on free atoms' orbitals, made orthogonal by Löwdin's method, and our own script averages over energy, so counts and shares are approximate.", "A shell's centre is the mean energy of the middle 80% of its filled states, over all its element's atoms, and its marks are the means around their 10% and 90% points. Its count includes its share of the bonds, so a formally empty shell has one too.", "What a shell has below the lowest energy that is counted, as in the 2s bands of N, O and F, is left out, so its count can be short.", "Energies are from the valence-band top, and states are counted down to −12 eV, or −17 for Bi 6s. A shell may have gaps between its marks, so its centre is a mean and needn't be a level. Weight in a distant band can pull a mark far out, and the centre too.", "The shares of the highest filled and the lowest empty state are means over any states that are degenerate with them. Those within 0.3 eV can differ, since a flatter band nearby can outweigh that state.", "The rest of the states lies in shells that aren't named, such as most elements' outer s, or in no orbital, as between the atoms. Most metals' empty p shells aren't projected on, so their neighbours' counts and shares take in part of that weight.", "The empty d shell of Sr is projected on for the shares, and not for the counts.", "The d shells of Sr and Lu are wide enough to take in part of the neighbours' states, so their weight in the filled states can be too high.", "r²SCAN puts Lu's filled 4f levels too high, so their centre is too shallow, and their share of the highest filled states can be too high.", "These states are calculated without spin–orbit coupling, which would split Bi 6p and Lu 4f.", "The remaining notes are on the crystal's structure and ground state.", "The gap in r²SCAN is typically 20 to 30% too narrow, by our tests.", "With spin–orbit coupling a gap in r²SCAN is usually too narrow, so it needn't be nearer the real one than the gap without."], "values": {"filled_shells": {"Lu 5d": {"electrons_per_atom": 1.3, "centre_eV": -2.25, "lower_mark_eV": -3.9, "upper_mark_eV": -1.2}, "Lu 4f": {"electrons_per_atom": 14.0, "centre_eV": -1.42, "lower_mark_eV": -1.8, "upper_mark_eV": -0.7}, "Bi 6s": {"electrons_per_atom": 1.0, "centre_eV": -8.39, "lower_mark_eV": -8.5, "upper_mark_eV": -8.3}, "Bi 6p": {"electrons_per_atom": 1.1, "centre_eV": -3.8, "lower_mark_eV": -4.2, "upper_mark_eV": -2.8}, "O 2p": {"electrons_per_atom": 5.1, "centre_eV": -1.59, "lower_mark_eV": -3.8, "upper_mark_eV": -0.4}}, "shares_within_0.3_eV_of_the_valence_band_top_percent": {"O 2p": 78, "Lu 4f": 18, "Sr 4d": 1, "the rest": 2}, "shares_within_0.3_eV_of_the_conduction_band_bottom_percent": {"O 2p": 45, "Bi 6s": 29, "Lu 5d": 9, "Sr 4d": 1, "the rest": 14}, "shares_of_the_highest_filled_state_percent": {"O 2p": 80, "Lu 4f": 18, "Sr 4d": 1, "the rest": 2}, "shares_of_the_lowest_empty_state_percent": {"O 2p": 44, "Bi 6s": 23, "the rest": 33}}, "structure": {"cell": {"a": 5.859, "b": 5.949, "c": 10.175, "beta": 125.07}, "sites": [["Sr", "4e", 0.26, 0.0401, 0.7501], ["Lu", "2a", 0, 0, 0], ["Bi", "2d", 0.5, 0, 0.5], ["O", "4e", 0.1695, 0.027, 0.2556], ["O", "4e", 0.2592, 0.7047, 0.045], ["O", "4e", 0.3442, 0.2144, 0.0464]], "relaxed_in": "r²SCAN", "starting_structure": "a calculated one from the Materials Project"}, "ground_state": {"method": "r²SCAN", "program": "our DFT code", "energy_above_hull_meV_per_atom": 0, "magnetic_order": "none"}, "run_times": {"this_property": ["Our DFT code, r²SCAN single point with density of states, 2 runs (20 atoms, 75 k-points, 700-point k-mesh for the density of states): 42 to 63 s each on 16 vCPUs (AMD EPYC).", "Of these, the runs added for the analysis of the shells (methods run: r²SCAN) used 11 vCPU-minutes.", "Of these, the runs added for the analysis of the band edges (methods run: r²SCAN) used 17 vCPU-minutes.", "A calculation may also rest on runs that weren't added for it."]}}